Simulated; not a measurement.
{"formula": "Co2V2O7", "space_group": "P2_1/c", "property": "vacancy", "of": {"defect": "O vacancy", "site": ["O", "4e", 0.3235, 0.6258, 0.6515], "charge": 0}, "method": {"name": "r²SCAN+U (U = 2.3 eV on Co and 1 eV on V) supercell, relaxed in a fixed cell", "program": "dft", "known_error": ""}, "notes": ["It is in an antiferromagnetic supercell of 88 atoms that repeats every 10.5 Å.", "With a U, the energy of elemental O has a shift that is fitted to measured formation enthalpies.", "In the compound the chemical potential of O is at most its element's, and wherever it is lower, the vacancy costs less by as much.", "Only the neutral defect was calculated, though in a crystal with a gap a charged one may cost less.", "An element's sites are numbered in the order in which the structure lists them.", "The remaining notes are on the crystal's structure and ground state.", "In our tests on oxides, the gap in r²SCAN with a U missed measured ones by 0.5 eV on average, and was about as often too wide as too narrow.", "r²SCAN+U can choose the wrong magnetic order, or give one to a crystal that really has none."], "caution": "Some of these results are doubtful; see the notes after them.", "values": {"formation_energy_with_its_atom_put_in_its_element_eV": 3.69, "element_as": "O₂'s fitted energy", "change_of_net_moment_muB": 2.0}, "structure": {"cell": {"a": 6.61, "b": 8.365, "c": 9.477, "beta": 100.61}, "sites": [["Co", "4e", 0.1462, 0.1215, 0.4636], ["Co", "4e", 0.3058, 0.1118, 0.1798], ["V", "4e", 0.194, 0.0195, 0.8136], ["V", "4e", 0.3612, 0.7418, 0.031], ["O", "4e", 0.0281, 0.0798, 0.2471], ["O", "4e", 0.1484, 0.6224, 0.9943], ["O", "4e", 0.1727, 0.1305, 0.9596], ["O", "4e", 0.2521, 0.1418, 0.6834], ["O", "4e", 0.3235, 0.6258, 0.6515], ["O", "4e", 0.3922, 0.6305, 0.3769], ["O", "4e", 0.4291, 0.1287, 0.3972]], "relaxed_in": "r²SCAN+U (U = 2.3 eV on Co and 1 eV on V)", "starting_structure": "a measured one from the Crystallography Open Database"}, "ground_state": {"method": "r²SCAN+U", "program": "dft", "energy_above_hull_meV_per_atom": 0, "magnetic_order": "antiferromagnetic"}, "notes_on_the_results": {"notes": ["Those differ slightly, which adds to the error of any difference between the runs, and can by itself fail a check.", "Of the sites that DFT relaxed, the cheapest is O5.", "Relaxing moves the nearest atom, V, by 1.41 Å outwards. The distances that shorten by 0.4 Å or more, to under 3.6 Å, are 1 O–V from 3.41 to 2.15 Å, 1 O–V from 3.69 to 2.17 Å, 1 Co–V from 3.37 to 2.92 Å, 1 Co–V from 4.42 to 3.12 Å, 1 V–V from 4.52 to 3.54 Å, 1 O–V from 3.64 to 2.58 Å and 2 more, which may include new bonds.", "The crystal's gap in r²SCAN+U is 2.57 eV, and the vacancy leaves 2.0 electrons in it, about 0.4 eV above the valence band, and 2.0 electrons in it, about 1.8 eV above the valence band. Further filled levels lie up to about 0.2 eV above the valence band.", "Taken as a simple anion's, the vacancy frees two electrons. A U can hold them on single atoms, so relaxations were started with them on chosen atoms, and with none chosen. In the lowest, they go mainly to 1 V at 1.6 Å from the empty site. The moment within that atom's sphere is 1.3 μB, against 0.0 in the crystal. Of the three starts, two ended in that state. The start with none chosen ended with them on 1 V at 1.6 Å, 0.45 eV higher. Other placements may be lower.", "A learned potential (PET-OMat) gave DFT its first guesses, and found no other low minimum by pushing the atoms around this vacancy. Also relaxed: O7, 0.80 eV higher (its largest move is O's 0.99 Å, its shortest new contact is O–V at 2.11 Å and its highest filled level lies about 1.1 eV above the valence band); O3 from a pushed guess, 0.83 eV higher (its largest move is O's 1.88 Å, its shortest new contact is O–V at 1.91 Å and its highest filled level lies about 1.1 eV above the valence band); O4, 0.95 eV higher (its largest move is O's 1.16 Å, its shortest new contact is O–V at 2.01 Å and its highest filled level lies about 1.2 eV above the valence band); O3 from its first guess, 1.05 eV higher; O1, 1.18 eV higher; O2, 1.48 eV higher; O6, 1.86 eV higher."]}, "run_times": {"this_property": ["The learned potential PET-OMat, relaxations of a supercell with a vacancy (87 atoms, 7 defect positions): 4.7 min on 16 vCPUs (Intel Xeon).", "r²SCAN+U single point, 3 runs (87 atoms, 9 k-points, spin-polarised): 13 to 27 min each on 16 vCPUs (Intel Xeon), summing to 55 min.", "r²SCAN+U single point, 4 runs (87 atoms, 9 k-points, spin-polarised): 18 to 27 min each on 32 vCPUs (Intel Xeon), summing to 89 min.", "r²SCAN+U relaxation in a fixed cell, 27 runs (9 k-points, spin-polarised): from 3.0 min (88 atoms, 5 steps) to 35 min (87 atoms, 21 steps) on 16 vCPUs (Intel Xeon), summing to 5.9 h.", "r²SCAN+U single point, 4 runs (spin-polarised): from 37 s (44 atoms, 18 k-points) to 3.7 min (87 atoms, 9 k-points) on 16 vCPUs (Intel Xeon), summing to 7.7 min.", "r²SCAN+U relaxation in a fixed cell (87 atoms, 9 k-points, spin-polarised, 15 steps): 1.7 h on 16 vCPUs (Intel Xeon).", "r²SCAN+U single point, with its SCF unconverged, 4 runs (87 atoms, 9 k-points, spin-polarised): 17 to 26 min each on 16 vCPUs (Intel Xeon), summing to 91 min.", "Together these used 211 vCPU-hours.", "Its runs, timed or not, include those on the perfect crystal, but not any shared ones behind its element's energy."]}}